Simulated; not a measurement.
{"formula": "Y2CrVO8", "space_group": "F222", "property": "quasiparticle band gap", "method": {"name": "G₀W₀ from HSE06, without phonons or spin–orbit coupling, but for the values that name the coupling", "program": "VASP 6.6.1", "known_error": "In our tests on 15 magnetic insulators of 3d metals, G₀W₀ from HSE06 was within 0.45 eV of the measured gap, mostly an optical one, in five of divalent manganese, and 0.8 to 1.8 eV too wide in the others, but in one more, which r²SCAN leaves nearly without a gap, it was 1.1 eV too narrow."}, "notes": ["The d orbitals of Cr are filled as in the ground state, but neither HSE06 nor G₀W₀ has a U.", "The least direct gap is taken within one spin.", "HSE06 can hold up moments and open a false gap in a compound that is really a metal, as many with one d electron or a mixed valence are.", "Excitations within a partly filled d shell can absorb light far below this gap.", "VASP gives the quasiparticle levels, in the ground state's magnetic order, and our own scripts extrapolate them in k-points and basis and interpolate them between k-points.", "Coordinates of k are in the reciprocal axes of the conventional cell.", "The remaining notes are on the crystal's structure and ground state.", "r²SCAN+U can choose the wrong magnetic order, or give one to a crystal that really has none.", "With a U, an order of the d orbitals can distort a crystal far more than it really does."], "caution": "The crystal's structure or ground state is in some doubt; see the notes after the results.", "values": {"band_gap_eV": 2.62, "gap_type": "indirect", "valence_top_at": "near k = (0.41, 0.93, 0.04)", "conduction_bottom_at": "Γ", "least_direct_gap_eV": 2.89, "least_direct_gap_at": "near k = (0, 0.44, 0)", "numerical_error_eV": 0.15, "band_gap_with_spin_orbit_eV": 2.64, "band_gap_in_HSE06_eV": 2.17, "distance_between_the_two_spins'_valence_tops_eV": 2.0, "distance_between_the_two_spins'_conduction_bottoms_eV": 0.54, "quasiparticle_weight_at_valence_top": 0.76, "quasiparticle_weight_at_conduction_bottom": 0.76}, "structure": {"cell": {"a": 6.266, "b": 10.028, "c": 10.113}, "sites": [["Y", "4a", 0, 0, 0], ["Y", "4c", 0.25, 0.25, 0.25], ["Cr", "4b", 0, 0, 0.5], ["V", "4d", 0.25, 0.25, 0.75], ["O", "16k", 0.0752, 0.1568, 0.8407], ["O", "16k", 0.1731, 0.0953, 0.4125]], "relaxed_in": "r²SCAN+U (U = 1 eV on Cr and 1 eV on V)", "starting_structure": "a calculated one, made by putting other elements into a structure from the Materials Project or the Crystallography Open Database and relaxing it with the learned potential PET-OMat"}, "ground_state": {"method": "r²SCAN+U", "program": "our DFT code", "energy_above_hull_meV_per_atom": 1, "band_gap_eV": 0.45, "magnetic_order": "ferromagnetic", "kind_of_order_is_decided_in_this_method": false}, "notes_on_the_results": {"notes": ["Both edges belong to the majority spin.", "The valence top of the majority spin lies 2.00 eV above the other spin's, and the conduction bottom of the majority spin lies 0.54 eV below the other spin's. The two bottoms lie 0.69 eV apart in r²SCAN+U and 0.57 eV apart in HSE06.", "By their charge within the atoms' spheres, at the nearest k-points that were calculated, the states at the top are 46% Cr d and 38% O p, and those at the bottom 58% Cr d and 15% O p. Those at the other spin's bottom are 48% Cr d and 19% V d. In these runs HSE06's own gap is 2.17 eV. The electrons' permittivity ε∞, in the RPA on HSE06's orbitals, is 3.4 on the finest mesh. The quasiparticles' weights Z are 0.76 at the top and 0.76 at the bottom.", "Convergence: meshes of 4 and 8 k-points, with the screening and the empty bands cut off at 100 eV, put the two edge states 2.82 eV apart. Extrapolating the mesh changes that by −0.02 eV, and extrapolating the basis by −0.18 eV. These steps are numerical, and only their sum is G₀W₀'s gap. The basis's effect was found by G₀W₀ from r²SCAN+U on a coarse mesh, with cutoffs of up to 350 eV, and carried to these states by a fit on their orbitals. The gap's numerical error is about ±0.15 eV, mostly from the basis. The error of the conduction bottoms' distance is about ±0.15 eV.", "With spin–orbit coupling and the spins along c, the gap is 2.64 eV and the two spins' conduction bottoms lie 0.54 eV apart. The shifts are those of like states in self-consistent r²SCAN+U, at the edges' k-points and others near them in energy. That run has a U of 4 eV, starts from the collinear filling of the d orbitals, and tries no other.", "The remaining notes are on the crystal's structure and ground state.", "The crystal's relaxation began in space group I-4m2 with 12 atoms in the primitive cell, and didn't keep that symmetry.", "The magnetic order is undecided, since the lowest states are too close to rank with confidence.", "The gap depends on the order: in r²SCAN+U and on the same k-points, another state, with opposed spins and no net moment, has a gap that is 0.15 eV wider."]}, "run_times": {"this_property": ["VASP, G₀W₀@HSE06 quasiparticle energies with ground states in r²SCAN+U and HSE06, 2 runs (12 atoms, 416 bands, 100 eV screening cutoff, spin-polarised): 18 min (4 k-points) and 36 min (2×2×2 k-mesh) on 16 vCPUs (Intel Xeon).", "VASP, G₀W₀@r²SCAN+U quasiparticle energies with their ground state (12 atoms, 2 k-points, 416 bands, 100 eV screening cutoff, spin-polarised): 4.7 min on 16 vCPUs (AMD EPYC).", "VASP, G₀W₀@r²SCAN+U quasiparticle energies with their ground state, 2 runs (12 atoms, 2 k-points, spin-polarised): 13 min (1,568 bands, 260 eV screening cutoff) and 32 min (2,400 bands, 350 eV screening cutoff) on 32 vCPUs (Intel Xeon).", "VASP, r²SCAN+U band energies with and without spin–orbit coupling, including their ground state (12 atoms, 2 k-points, spin-polarised): 12 min on 16 vCPUs (AMD EPYC).", "Together these used 43 vCPU-hours."]}}